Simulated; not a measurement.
{"formula": "MgCd4Se5", "space_group": "I-4", "property": "point defect", "of": {"defect": "Se on Cd's site"}, "method": {"name": "r²SCAN+rVV10 supercell at one k-point, searched from several starting structures in PBEsol, corrected for its size, and set against HSE06's band edges", "program": "VASP 6.6.1, with our DFT code for the band edges and the permittivity, and pydefect 0.10.1 for the correction"}, "notes": ["Charges from +4 to −2 were calculated, in a supercell of 50 atoms whose images lie 9.6 Å apart. There, at one mean-value k-point, away from Γ, VASP relaxed 22 defect structures with PBEsol, and then, with r²SCAN+rVV10, the best at each charge that the defect held. A relaxation stops, often at its first step in the second functional, once it is predicted to gain under 4 meV more in the first or 8 meV in the second, and that gain is counted. One that runs out of steps may have up to 50 meV left. The size correction (after Kumagai and Oba) uses a static permittivity of 9.0.", "The remaining notes are on the crystal's structure and ground state.", "The gap in r²SCAN+rVV10 is typically 20 to 30% too narrow, by our tests."], "caution": "Some of these results are doubtful; see the notes after them.", "structure": {"cell": {"a": 9.589, "c": 6.065}, "sites": [["Mg", "2a", 0, 0, 0], ["Cd", "8g", 0.1003, 0.2984, 0.5008], ["Se", "2c", 0, 0.5, 0.25], ["Se", "8g", 0.0973, 0.8044, 0.757]], "relaxed_in": "r²SCAN+rVV10", "starting_structure": "a calculated one, made by putting other elements into a structure from the Materials Project or the Crystallography Open Database and relaxing it with the learned potential PET-OMat"}, "values": {"host_band_gap_eV": 1.94, "stable_charges": [2, 1, 0, -1, -2], "transition_levels": [{"charges": "+2/+1", "above_valence_band_eV": 0.29, "below_conduction_band_eV": 1.65}, {"charges": "+1/0", "above_valence_band_eV": 0.61, "below_conduction_band_eV": 1.33}, {"charges": "0/-1", "above_valence_band_eV": 1.65, "below_conduction_band_eV": 0.29}, {"charges": "-1/-2", "above_valence_band_eV": 1.76, "below_conduction_band_eV": 0.18}], "formation_energy_with_fermi_level_at_valence_band_top_eV": {"+2": 0.77, "+1": 1.06, "0": 1.67, "-1": 3.32, "-2": 5.08}, "formation_energy_with_fermi_level_in_mid_gap_eV": 1.67, "growth_for_these_energies": {"favours_the_defect": "most", "chemical_potentials_from_elements_at_0_K_eV": {"Se": -0.07, "Cd": -1.39}, "in_equilibrium_with": ["the phases into which the crystal would decompose, in its place", "solid CdSe from the Materials Project", "solid MgSe from the Materials Project", "solid MgSe₂ from the Materials Project"]}, "opposite_growth": {"chemical_potentials_from_elements_at_0_K_eV": {"Se": -1.45, "Cd": 0.0}, "in_equilibrium_with": ["the phases into which the crystal would decompose, in its place", "elemental Cd", "solid CdSe from the Materials Project"], "adds_to_formation_energy_eV": 2.77}, "unpaired_electrons": {"+2": 0, "+1": 1, "0": 0, "-1": 1, "-2": 0}, "capture_of_a_carrier": {"charge_before": 1, "captures": "electron", "zero_phonon_line_eV": 1.33, "relaxation_energy_eV": 0.59, "mean_phonon_energy_meV": 20, "huang_rhys_factor": null, "classical_barrier_to_nonradiative_capture_eV": 0.24, "emission_peak_if_radiative_eV": 0.75, "emission_width_at_300_K_eV": 0.42}}, "ground_state": {"method": "r²SCAN+rVV10", "program": "our DFT code", "energy_above_hull_meV_per_atom": 6, "magnetic_order": "none"}, "notes_on_the_results": {"notes": ["Aligned by the mean electrostatic potential, HSE06's valence-band top lies 0.28 eV below r²SCAN+rVV10's, and its conduction-band bottom 0.21 eV above r²SCAN+rVV10's, whose gap is 1.44 eV with the supercell's settings. Unless it is said below, a deep level stays put while those edges move, so its depth changes by that edge's shift.", "At a charge of +2, it has 4 Se at 2.57 to 2.62 Å, where Cd had 4 Se at 2.64 Å. At a charge of +1, with one unpaired electron and 80% of the atoms' spin on two Se, it has 4 Se at 2.54 to 3.07 Å, where Cd had 4 Se at 2.64 Å, and lies 0.5 Å off the site. At a charge of 0, it has 3 Se at 2.56 to 2.62 Å, where Cd had 4 Se at 2.64 Å (of which 1 Se is now 3.41 Å away), and lies 0.9 Å off the site. At a charge of −1, with one unpaired electron and 57% of the atoms' spin on one Se, it has 2 Se at 2.45 to 2.87 Å and 1 Mg at 2.81 Å, where Cd had 4 Se at 2.64 Å (of which 2 Se are now 3.03 to 3.55 Å away), and lies 1.3 Å off the site, and one Se atom has moved 0.8 Å away from the defect's site. At a charge of −2, it has 2 Se at 2.48 to 2.98 Å, 1 Mg at 2.65 Å and 1 Cd at 2.77 Å, where Cd had 4 Se at 2.64 Å (of which 2 Se are now 3.64 to 3.67 Å away), and lies 1.8 Å off the site, and one Se atom has moved 1.2 Å away from the defect's site.", "These energies put the crystal 6 meV per atom above its competing phases of other formulas, which is within the functional's error, so it is taken as level with them, which narrows the chemical potentials' range or fixes them.", "At a charge of +1 the defect can capture an electron from the conduction-band bottom, which frees 1.33 eV. The atoms then move, by 12.7 amu^½ Å in mass-weighted distance, and give 0.59 eV to phonons, so the emission peaks at 0.75 eV. Of that relaxation, 0.09 eV is the correction for the cell's size, mostly for the ions' polarisation beyond it. The motion and its forces are only those within the cell. By the forces that set off that motion, the phonons' mean energy is 20 meV, and so the Huang–Rhys factor is 29. That makes the band 0.26 eV wide at half its height in the cold, and 0.42 eV at 300 K. The two states' parabolas cross 0.24 eV up, which is the classical barrier to capture without light. Any error in HSE06's gap passes into these energies. Stiff modes rule the phonons' mean energy, and far softer ones the atoms' motion, so that Huang–Rhys factor can't be trusted. In our tests in GaN, this method's emission peaks were 0.15 to 0.9 eV too low.", "That near the valence-band top, and at so high a charge, (+2/+1) may not lie in the gap at all, given the error of the correction for the cell's size. That near the conduction-band bottom, and at so high a charge, (−1/−2) may not lie in the gap at all, given the error of the correction for the cell's size.", "The level (−1/−2) lies inside r²SCAN's own conduction band, and would leave the gap if it moved with that edge to HSE06's. The charge −1 is stable by only 0.05 eV, which is within this method's error, so it may not be stable at all. Only the nearest neighbours are listed, so longer bonds may be left out."], "on_the_method": {"known_error": "This sort of defect wasn't checked systematically, but donors' levels deeper than 0.1 eV were 0.4 eV from measured ones on average, and anion vacancies' 0.6 eV; formation energies were 0.5 eV off for Schottky and Frenkel pairs, nearly all in halides, and a like calculation of neutral oxygen vacancies was 0.8 eV off."}}, "run_times": {"this_property": ["Our DFT code, r²SCAN single point, 2 runs (10 atoms): 7 s (32 k-points) and 14 s (160 k-points) on 4 vCPUs (AMD EPYC).", "Our DFT code, r²SCAN single point with band energies, 2 runs (10 atoms, 32 k-points): 7 s (bands at 3 k-points) and 23 s (bands at 45 k-points) on 4 vCPUs (AMD EPYC).", "Our DFT code, HSE06 single point (10 atoms, 45 k-points): 44 s on 16 vCPUs (Intel Xeon).", "Our DFT code, r²SCAN single point with band energies (10 atoms, 81 k-points, bands at 4 k-points): 11 s on 4 vCPUs (AMD EPYC).", "Our DFT code, r²SCAN DFPT Γ-point phonons, permittivity and Born charges with their ground state (10 atoms, 48 k-points, 192-point k-mesh for the density and further k-points of its own for the field's response): 6.6 min on 4 vCPUs (Intel Xeon Platinum 8488C).", "pydefect, finite-size charge corrections, 23 runs: 2 s each on 4 vCPUs, summing to 46 s.", "Its runs, timed or not, include those on the perfect crystal, and any on an element, but not those behind its hull of competing phases."]}}